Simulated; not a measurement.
{"formula": "Fe2NiAl", "space_group": "P4/mmm", "property": "electric field gradients and quadrupole couplings", "method": {"name": "r²SCAN", "program": "our DFT code", "known_error": "In our tests on 74 crystals, none a known magnet or with a U, 83 quadrupole couplings lay typically 10% from the measured ones, but small ones can be far off, and in four salts with nearly degenerate d orbitals Fe's Mössbauer splittings were mostly 1.6 to 3 times too large."}, "notes": ["The gradients are for atoms at rest. Vzz is the tensor's principal value of largest size. A coupling is the size of eQVzz/h, for the isotope's tabulated quadrupole moment Q (Stone, IAEA, INDC(NDS)-0833, 2021).", "The gradient at Ni is less sure than the known error says. In our repeats of gradients over 0.3 × 10²¹ V/m² that passed our other checks, our DFT code's and VASP's sizes differed by over a quarter at 17 of 48 sites of Ni and 12 of 44 of Ir, against 4% of all others.", "The gradients are those of the magnetic state, whose order, uneven filling of the orbitals or slight distortion can give a site a gradient or an asymmetry that the structure's symmetry forbids. Where it makes a site's atoms differ, the largest is given. An NQR line leaves out the hyperfine field of that order, which would split it.", "The remaining notes are on the crystal's structure and ground state.", "r²SCAN puts the magnetic metals Cr, Fe and Co too low in energy beside many of their compounds, so one that has been made can seem unstable, most of all where that element is among its competing phases.", "r²SCAN can give a metal moments that are too large, or that the real one lacks, and can choose the wrong order."], "caution": "Some of these results are doubtful; see the notes after them.", "structure": {"cell": {"a": 3.509, "c": 3.84}, "sites": [["Fe", "2e", 0, 0.5, 0.5], ["Ni", "1a", 0, 0, 0], ["Al", "1c", 0.5, 0.5, 0]], "relaxed_in": "r²SCAN", "starting_structure": "a calculated one from the Alexandria database"}, "values": {"sites": {"Fe": {"Vzz_1e21_V_per_m2": 4.66, "asymmetry": 0.53}, "Ni": {"Vzz_1e21_V_per_m2": -1.99, "asymmetry": 0.0, "isotope": "61Ni", "quadrupole_coupling_size_MHz": 7.81, "highest_NQR_line_MHz": 3.9}, "Al": {"Vzz_1e21_V_per_m2": -0.57, "asymmetry": 0.0, "Vzz_axis": "along c", "isotope": "27Al", "quadrupole_coupling_size_MHz": 2.0, "highest_NQR_line_MHz": 0.601}}}, "ground_state": {"method": "r²SCAN", "program": "our DFT code", "energy_above_hull_meV_per_atom": 82, "magnetic_order": "ferromagnetic"}, "notes_on_the_results": {"notes": ["By Löwdin's projections, Al's p orbital along the axis of Vzz holds 0.95 electrons, and the two across it 0.87 each on average. These counts move charge from anions to cations, so they compare only between sites with like neighbours, and to about 0.03 electron. In our tests an imbalance of under 0.2 electron followed the gradient poorly.", "At Fe and Ni, a coarser mesh of k-points may change the gradient by up to a quarter, or by 0.04 × 10²¹ V/m² where it is small.", "The remaining notes are on the crystal's structure and ground state.", "Another structure of this formula, one from OQMD in space group F-43m, lies 33 meV per atom below the crystal."]}, "run_times": {"this_property": ["Our DFT code, r²SCAN single point with electric field gradients, 2 runs (4 atoms, spin-polarised): 49 s (8,092 k-points) and 67 s (20,480 k-points) on 16 vCPUs (Intel Xeon).", "Our DFT code, r²SCAN single point (4 atoms, 4,312 k-points, spin-polarised): 2.0 min on 4 vCPUs (Intel Xeon).", "Together these used 39 vCPU-minutes."]}}